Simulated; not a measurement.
{"formula": "CaPd8Ga4", "space_group": "I4/mmm", "property": "electric field gradients and quadrupole couplings", "method": {"name": "r²SCAN", "program": "our DFT code", "known_error": "In our tests on 74 crystals, 83 quadrupole couplings of various elements lay typically 10% from the measured ones, and within 25% four times in five, though small ones can be far off."}, "notes": ["The gradients are for atoms at rest. Vzz is the tensor's principal value of largest size. A coupling is the size of eQVzz/h, for the isotope's tabulated quadrupole moment Q (Stone, IAEA, INDC(NDS)-0833, 2021). A site's number counts its element's sites in the structure's order."], "caution": "Some of these results are doubtful; see the notes after them.", "structure": {"cell": {"a": 8.783, "c": 5.316}, "sites": [["Ca", "2a", 0, 0, 0], ["Pd", "8i", 0.3395, 0, 0], ["Pd", "8j", 0.2772, 0.5, 0], ["Ga", "8f", 0.25, 0.25, 0.25]], "relaxed_in": "r²SCAN", "starting_structure": "a calculated one from the Alexandria database"}, "values": {"sites": {"Ca": {"Vzz_1e21_V_per_m2": 0.29, "asymmetry": 0.0, "isotope": "43Ca", "quadrupole_coupling_size_MHz": 0.288, "highest_NQR_line_MHz": 0.062}, "Pd1": {"Vzz_1e21_V_per_m2": 2.27, "asymmetry": 0.93, "isotope": "105Pd", "quadrupole_coupling_size_MHz": 36.2, "highest_NQR_line_MHz": 9.69}, "Pd2": {"Vzz_1e21_V_per_m2": -2.66, "asymmetry": 0.36, "isotope": "105Pd", "quadrupole_coupling_size_MHz": 42.5, "highest_NQR_line_MHz": 12.4}, "Ga": {"Vzz_1e21_V_per_m2": 6.24, "asymmetry": 0.12, "Vzz_axis": "at 89° to its shortest bond (to Pd)", "isotope": "69Ga", "quadrupole_coupling_size_MHz": 25.8, "highest_NQR_line_MHz": 12.9}}}, "ground_state": {"method": "r²SCAN", "program": "our DFT code", "energy_above_hull_meV_per_atom": 64, "magnetic_order": "none"}, "notes_on_the_results": {"notes": ["Among the atoms of Ga, Vzz lies along 4 different directions.", "By Löwdin's projections, Ga's p orbital along the axis of Vzz holds 0.69 electrons, and the two across it 0.80 each on average. These counts move charge from anions to cations, so they compare only between sites with like neighbours, and to about 0.03 electron. In our tests an imbalance of under 0.2 electron followed the gradient poorly.", "The gradient at Pd1 and Pd2 is what is left of large parts that cancel. In our repeats of gradients over 0.3 × 10²¹ V/m² that passed our other checks, our DFT code's and VASP's sizes differed by over a quarter at 3 of 36 sites of Pd and 12 of 55 of Pt.", "At Ca, Pd1 and Pd2, a coarser mesh of k-points may change the gradient by up to a quarter, or by 0.04 × 10²¹ V/m² where it is small.", "Where the asymmetry is near 1, Vzz's sign and axis say little."]}, "run_times": {"this_property": ["Our DFT code, r²SCAN single point with electric field gradients (13 atoms, 1,215 k-points): 13 s on 16 vCPUs (AMD EPYC).", "Our DFT code, r²SCAN single point with electric field gradients (13 atoms, 500 k-points): 34 s on 4 vCPUs (Intel Xeon).", "Our DFT code, r²SCAN single point (13 atoms, 500 k-points): 70 s on 4 vCPUs (Intel Xeon).", "Together these used 10 vCPU-minutes."]}}